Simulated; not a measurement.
{"formula": "U2SbN2", "space_group": "I4/mmm", "property": "optical response and colour of a metal", "method": {"name": "r²SCAN", "program": "dft", "known_error": "In our tests on 21 metals, its reflectance near 633 nm missed the measured one by 4 percentage points in the median, but by 19 to 28 in copper, TiN and AuAl₂, and in an earlier test by 38 in VN."}, "notes": ["The spectrum is that of independent particles, without local fields or spin–orbit coupling. The free electrons' damping isn't calculated, but taken as 0.1 eV. The transitions between bands are smeared by 0.1 eV, and their lifetimes, which would smooth peaks and dips, are left out.", "A reflectance is a flat surface's at normal incidence, and the colour is that of its mirror reflection in daylight. They and ε are means over polarisations. The film is free-standing and has that mean ε, and the sunlight is AM1.5G. The sphere is far smaller than the wavelength, and a value for a range is a mean over photon energy.", "These are the figures of the magnetic order that is given, and can change much with that order. The plasma energy and colour can be far off if the moments are false. Correlation, which makes the electrons of a narrow f band heavier, is left out, so the real plasma energies are probably lower. Its magnetic order, with its orbitals, has less symmetry than the structure, and so adds to any difference between polarisations. Domains, or warmth, would average that part out. r²SCAN misplaces the f levels of uranium, so the transitions from or to them are unreliable.", "The lowest plasmon is taken as the first energy at which ε₁ rises through zero with an ε₂ under 2, or under 5 if that zero is sharp. The strongest peak of energy loss can lie far higher. Over 8 eV ε₁ often grazes zero, so the plasmon can be many eV wide, and another zero could have counted. Its energy hasn't been tested against measurement.", "The remaining notes are on the crystal's structure and ground state.", "A partly filled 5f shell has several states in r²SCAN, and a calculation can end in one that is up to 0.1 eV per atom above the lowest, with another gap and another ranking of the magnetic orders. In our tests, r²SCAN's volumes for metals with moments on uranium ran from 4% too small to 7% too large. In our tests against measurement, r²SCAN bound U₂N₃ too strongly, by 0.12 to 0.15 eV per atom, though it had UN's formation energy right.", "DFT can miss strong correlation in the 5f bands of uranium, so the real states at the Fermi level may be quite different.", "r²SCAN can give a metal moments that are too large, or that the real one lacks, and can choose the wrong order."], "caution": "The crystal's structure or ground state is in some doubt; see the notes after the results.", "values": {"unscreened_plasma_energy_of_free_electrons_eV": 1.4, "polarisation_of_plasmon_and_onset": "across c", "lowest_plasmon_eV": 16.63, "interband_onset_eV": null, "reflectance_percent": {"450 nm": 43, "550 nm": 44, "633 nm": 42, "650 nm": 42}, "permittivity_at_633_nm": {"ε1": 11, "ε2": 13}, "interband_ε2": {"0.5 eV": 18, "0.75 eV": 17, "1 eV": 17, "1.25 eV": 17, "1.5 eV": 13, "2 eV": 13, "3 eV": 12, "5 eV": 6.8}, "colour_CIELAB": {"L*": 72, "a*": -3, "b*": 0, "C*": 3}, "sunlight_absorbed_by_an_opaque_piece_percent": 56, "daylight_through_a_10_nm_film_percent": 29, "width_of_hyperbolic_range_eV": null, "absorption_of_a_small_sphere_in_water_um2_per_um3": {"400 to 700 nm": 12, "700 to 1350 nm": 4.9}, "mean_interband_ε2_from_800_to_2500_nm": 16}, "structure": {"cell": {"a": 3.897, "c": 12.39}, "sites": [["U", "4e", 0, 0, 0.3419], ["Sb", "2a", 0, 0, 0], ["N", "4d", 0, 0.5, 0.25]], "relaxed_in": "r²SCAN", "starting_structure": "a measured one from the Crystallography Open Database"}, "ground_state": {"method": "r²SCAN", "program": "dft", "energy_above_hull_meV_per_atom": 0, "magnetic_order": "ferromagnetic"}, "notes_on_the_results": {"notes": ["The free electrons' plasma energy is 1.40 eV (1.5 across c and 1.2 along c). The plasmon is given for light polarised across c, where the crystal conducts best. That polarisation's ε₁ first rises through zero at 0.30 eV, but with an ε₂ of 44 that is too damped to count as a plasmon. The lowest zero that is sharp, or has little loss, is the plasmon at 16.63 eV.", "Up to 8 eV, the mean ε₂ of the transitions between bands has a local peak of 16 at 2.4 eV. For light polarised across c, the ε₂ of the transitions between bands is already over 1 at 0.3 eV, the lowest energy that is looked at, so no onset is given. A clear window, in which it stays under 1 just above the plasmon, is looked for only where the plasmon lies under 5 eV.", "The absorption of a small sphere of it in water has no strong, clear peak between 0.5 and 5 eV, but rises to 44 μm² per μm³ by 5 eV. The sphere's plasmon needs ε₁ near −3.5 and a small ε₂.", "From 6.11 eV to 6.63 eV, ε₁ is negative for one polarisation and positive for another, and that is the widest of several such stretches. But to count as hyperbolic it has to be larger in size than ε₂ in both, and no such range is 0.05 eV wide. Within that stretch it comes nearest at 6.54 eV, where ε is −0.79 + 6.7i across c and 1.1 + 8.9i along c.", "The order of its spins splits polarisations that the structure makes alike, so its contrast between polarisations and any hyperbolic range may owe something to that order, and aren't given as values.", "The remaining notes are on the crystal's structure and ground state.", "The ground state's moments on uranium are the spins alone, without the orbital moments that spin–orbit coupling brings. The real moments on uranium, and their order, may be quite different, and in many such metals they vanish.", "A distortion to a lower symmetry strains the crystal by up to 0.8%, which is averaged out in the structure that is given.", "Spin–orbit coupling takes the ground state's density of states at the Fermi level from 0.47 to 0.67 per eV per atom. So large a change may come from a sharp peak, and is then unreliable."]}, "run_times": {"this_property": ["r²SCAN single point with independent-particle optics (5 atoms, 972 k-points, 52 empty bands, spin-polarised): 44 min on 4 vCPUs (AMD EPYC)."]}}